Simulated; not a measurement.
{"formula": "PdPtBi", "space_group": "C2/m", "property": "orbital make-up of the electronic states", "method": {"name": "r²SCAN, with Löwdin's projections of the states", "program": "our DFT code", "known_error": "In our tests on 61 crystals, our DFT code and VASP agreed within 0.05 eV on a centre and 1 point on a share nine times in ten, but another choice of orbitals often changes a share by 10 to 60% of itself, and typically moves a centre by 0.1 eV, or by 0.3 for an early metal's d and 0.7 for a metal's p."}, "notes": ["Our DFT code projects the states on free atoms' orbitals, made orthogonal by Löwdin's method, and our own script averages over energy, so counts and shares are approximate.", "A shell's centre is the mean energy of the middle 80% of its filled states, over all its element's atoms, and its marks are the means around their 10% and 90% points. Its count includes its share of the bonds, so a formally empty shell has one too.", "Energies are from the Fermi level, and states are counted down to −12 eV, or −17 for Bi 6s and Bi 6p. A shell may have gaps between its marks, so its centre is a mean and needn't be a level. Weight in a distant band can pull a mark far out, and the centre too.", "Densities of states are of both spins, and are converged to about 5%, except beside narrow peaks and in dips. Those at the Fermi level are averaged over about 0.1 eV, so beside a steep edge they take in its tail.", "The rest of the states lies in shells that aren't named, such as most elements' outer s, or in no orbital, as between the atoms. Most metals' empty p shells aren't projected on, so their neighbours' counts and shares take in part of that weight.", "These states are calculated without spin–orbit coupling, which would split Bi 6p and Pt 5d."], "values": {"filled_shells": {"Pd 4d": {"electrons_per_atom": 9.3, "centre_eV": -2.75, "lower_mark_eV": -4.8, "upper_mark_eV": -1.0}, "Pt 5d": {"electrons_per_atom": 9.1, "centre_eV": -3.05, "lower_mark_eV": -4.9, "upper_mark_eV": -1.1}, "Bi 6s": {"electrons_per_atom": 1.8, "centre_eV": -11.12, "lower_mark_eV": -12.6, "upper_mark_eV": -3.4}, "Bi 6p": {"electrons_per_atom": 3.0, "centre_eV": -3.95, "lower_mark_eV": -6.2, "upper_mark_eV": -0.9}}, "states_at_the_fermi_level_per_eV_per_atom": 0.51, "mean_states_per_eV_per_atom_in_ranges_from_the_fermi_level": {"−1.5 to 0 eV": 0.91, "−0.3 to 0 eV": 0.53, "0 to 0.3 eV": 0.48, "0 to 1.5 eV": 0.42}, "shares_at_the_fermi_level_percent": {"Bi 6p": 29, "Pt 5d": 26, "Pd 4d": 25, "Bi 6s": 5, "the rest": 15}, "states_at_the_fermi_level_per_eV_per_atom_of_its_element": {"Pd 4d": 0.38, "Pt 5d": 0.4, "Bi 6s": 0.075, "Bi 6p": 0.45}}, "structure": {"cell": {"a": 8.808, "b": 4.178, "c": 6.858, "beta": 107.08}, "sites": [["Pd", "4i", 0.1265, 0, 0.4186], ["Pt", "4i", 0.4077, 0, 0.2929], ["Bi", "4i", 0.3109, 0, 0.8312]], "relaxed_in": "r²SCAN", "starting_structure": "a calculated one from the Alexandria database"}, "ground_state": {"method": "r²SCAN", "program": "our DFT code", "energy_above_hull_meV_per_atom": 39, "magnetic_order": "none"}, "notes_on_the_results": {"notes": ["Within 1.5 eV of the Fermi level the density of states, per eV and atom and averaged over about 0.1 eV, is highest (1.73) at −1.45 eV. Within 1.5 eV of the Fermi level it is lowest (0.34) at +0.80 eV."]}, "run_times": {"this_property": ["Our DFT code, r²SCAN single point with density of states (6 atoms, 600 k-points, 3,240-point k-mesh for the density of states): 34 s on 16 vCPUs (AMD EPYC)."]}}